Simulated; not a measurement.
{"formula": "Pd5Pb3", "space_group": "C2/c", "property": "Bader charges", "method": {"name": "r²SCAN, with Bader's analysis of the density", "program": "our DFT code", "known_error": "In our tests on over 100 crystals, our DFT code's and VASP's mean charges of an element differed by 0.01 e in the median, and by about 0.3 e at most, in perchlorates, where our DFT code's match a calculation with all the electrons."}, "notes": ["A Bader charge is not an oxidation state: in a salt it's usually smaller, and in an alloy it also counts how the atoms share the space.", "Our own script averages the atoms' charges, and gives any maximum of the density on a bond between two like atoms of a non-metal or metalloid to those atoms.", "Electrons between the atoms, as in an electride, count as an atom's unless the density has a maximum there.", "The values leave out spin–orbit coupling."], "structure": {"cell": {"a": 12.382, "b": 7.746, "c": 7.385, "beta": 121.07}, "sites": [["Pd", "4c", 0.25, 0.25, 0], ["Pd", "8f", 0.0792, 0.2465, 0.1581], ["Pd", "8f", 0.1714, 0.0855, 0.5915], ["Pb", "4e", 0, 0.8897, 0.25], ["Pb", "8f", 0.1482, 0.436, 0.5379]], "relaxed_in": "r²SCAN", "starting_structure": "a calculated one from the Materials Project"}, "values": {"mean_charges_e": {"Pd": -0.3, "Pb": 0.5}, "mean_basin_volumes_Å3": {"Pd": 17.7, "Pb": 21.1}}, "ground_state": {"method": "r²SCAN", "program": "our DFT code", "energy_above_hull_meV_per_atom": 10, "magnetic_order": "none"}, "notes_on_the_results": {"notes": ["The remaining notes are on the crystal's structure and ground state.", "The crystal's relaxation began in space group C2 with 16 atoms in the primitive cell, and ended within 0.03 Å of the higher symmetry of space group C2/c."]}, "run_times": {"this_property": ["Our DFT code, r²SCAN single point with Bader charges (16 atoms, 336 k-points): 53 s on 16 vCPUs (AMD EPYC)."]}}